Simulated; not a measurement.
{"formula": "SrFe(PO4)2", "space_group": "P-1", "property": "electric field gradients and quadrupole couplings", "method": {"name": "r²SCAN+U (U = 2.5 eV on Fe)", "program": "dft", "known_error": "In our tests on 74 crystals, none a known magnet or with a U, 83 quadrupole couplings lay typically 10% from the measured ones, but small ones can be far off, and in four salts with nearly degenerate d orbitals Fe's Mössbauer splittings were mostly 1.6 to 3 times too large."}, "notes": ["The gradients are for atoms at rest. Vzz is the tensor's principal value of largest size. A coupling is the size of eQVzz/h, for the isotope's tabulated quadrupole moment Q (Stone, IAEA, INDC(NDS)-0833, 2021). A site's number counts its element's sites in the structure's order.", "The gradients are those of the magnetic state, whose order, uneven filling of the orbitals or slight distortion can give a site a gradient or an asymmetry that the structure's symmetry forbids. Where it makes a site's atoms differ, the largest is given. An NQR line leaves out the hyperfine field of that order, which would split it.", "The remaining notes are on the crystal's structure and ground state.", "In our tests on oxides, the gap in r²SCAN with a U missed measured ones by 0.5 eV on average, and was about as often too wide as too narrow.", "r²SCAN+U can choose the wrong magnetic order, or give one to a crystal that really has none."], "caution": "Some of these results are doubtful; see the notes after them.", "values": {"sites": {"Sr": {"Vzz_1e21_V_per_m2": 6.37, "asymmetry": 0.2, "isotope": "87Sr", "quadrupole_coupling_size_MHz": 47.0, "highest_NQR_line_MHz": 7.8}, "Fe": {"Vzz_1e21_V_per_m2": -5.56, "asymmetry": 0.84}, "P1": {"Vzz_1e21_V_per_m2": 1.59, "asymmetry": 0.45}, "P2": {"Vzz_1e21_V_per_m2": -2.98, "asymmetry": 0.22}, "O1": {"Vzz_1e21_V_per_m2": 8.99, "asymmetry": 0.73, "Vzz_axis": "at 12° to its shortest bond (to P)", "isotope": "17O", "quadrupole_coupling_size_MHz": 5.56, "highest_NQR_line_MHz": 1.54}, "O2": {"Vzz_1e21_V_per_m2": -11.9, "asymmetry": 0.79, "Vzz_axis": "at 89° to its shortest bond (to P)", "isotope": "17O", "quadrupole_coupling_size_MHz": 7.36, "highest_NQR_line_MHz": 2.01}, "O3": {"Vzz_1e21_V_per_m2": 8.48, "asymmetry": 0.66, "Vzz_axis": "towards a neighbouring P", "isotope": "17O", "quadrupole_coupling_size_MHz": 5.25, "highest_NQR_line_MHz": 1.47}, "O4": {"Vzz_1e21_V_per_m2": 8.96, "asymmetry": 0.32, "Vzz_axis": "towards a neighbouring P", "isotope": "17O", "quadrupole_coupling_size_MHz": 5.54, "highest_NQR_line_MHz": 1.63}, "O5": {"Vzz_1e21_V_per_m2": 8.14, "asymmetry": 0.24, "Vzz_axis": "towards a neighbouring P", "isotope": "17O", "quadrupole_coupling_size_MHz": 5.04, "highest_NQR_line_MHz": 1.49}, "O6": {"Vzz_1e21_V_per_m2": -9.99, "asymmetry": 0.5, "Vzz_axis": "at 87° to its shortest bond (to P)", "isotope": "17O", "quadrupole_coupling_size_MHz": 6.19, "highest_NQR_line_MHz": 1.78}, "O7": {"Vzz_1e21_V_per_m2": 6.76, "asymmetry": 0.71, "Vzz_axis": "at 19° to its shortest bond (to P)", "isotope": "17O", "quadrupole_coupling_size_MHz": 4.19, "highest_NQR_line_MHz": 1.16}, "O8": {"Vzz_1e21_V_per_m2": 7.23, "asymmetry": 0.89, "Vzz_axis": "at 27° to its shortest bond (to P)", "isotope": "17O", "quadrupole_coupling_size_MHz": 4.48, "highest_NQR_line_MHz": 1.21}}}, "structure": {"cell": {"a": 5.347, "b": 7.047, "c": 9.115, "alpha": 109.28, "beta": 99.78, "gamma": 97.86}, "sites": [["Sr", "2i", 0.2425, 0.1932, 0.4335], ["Fe", "2i", 0.1608, 0.8387, 0.0499], ["P", "2i", 0.1079, 0.5696, 0.2631], ["P", "2i", 0.3502, 0.0345, 0.8026], ["O", "2i", 0.0684, 0.4003, 0.1021], ["O", "2i", 0.1014, 0.4715, 0.6468], ["O", "2i", 0.1158, 0.9659, 0.8711], ["O", "2i", 0.1222, 0.7799, 0.2475], ["O", "2i", 0.2468, 0.0052, 0.6289], ["O", "2i", 0.3429, 0.559, 0.3811], ["O", "2i", 0.4395, 0.0963, 0.1876], ["O", "2i", 0.4974, 0.7506, 0.0832]], "relaxed_in": "r²SCAN+U (U = 2.5 eV on Fe)", "starting_structure": "a calculated one from the Alexandria database"}, "ground_state": {"method": "r²SCAN+U", "program": "dft", "energy_above_hull_meV_per_atom": 136, "magnetic_order": "antiferromagnetic"}, "notes_on_the_results": {"notes": ["By Löwdin's projections, O1's p orbital along the axis of Vzz holds 1.58 electrons, and the two across it 1.77 each on average; O2's p orbital along the axis of Vzz holds 1.82 electrons, and the two across it 1.50 each on average; O6's p orbital along the axis of Vzz holds 1.81 electrons, and the two across it 1.54 each on average. These counts move charge from anions to cations, so they compare only between sites with like neighbours, and to about 0.03 electron. In our tests such counts followed large changes of a gradient, but not always those of about 10%.", "Where the asymmetry is near 1, Vzz's sign and axis say little.", "The remaining notes are on the crystal's structure and ground state.", "The electrons with a U may settle in several states, and this is the lowest that a search found in this cell."]}, "run_times": {"this_property": ["r²SCAN+U single point with electric field gradients (48 atoms, 90 k-points, spin-polarised): 1.8 min on 16 vCPUs (AMD EPYC).", "r²SCAN+U single point (48 atoms, 90 k-points, spin-polarised): 2.8 min on 16 vCPUs (AMD EPYC).", "Together these used 74 vCPU-minutes."]}}